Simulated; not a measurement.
{"formula": "NaCd4P3", "space_group": "R-3m", "property": "lattice thermal conductivity", "of": {"temperature_K": 300}, "method": {"name": "harmonic phonons by finite displacements in r²SCAN", "program": "Our DFT code for the forces and phonopy 4.13 for the interpolation, with our own scripts for the force constants and sums", "known_error": "In our tests of r²SCAN, 11 of 136 crystals with a measured structure had an imaginary mode, and in 7 crystals whose lowest mode was at 20i to 73i cm⁻¹, VASP's lay within 9 cm⁻¹ of it."}, "notes": ["Wavevectors q are in the reciprocal axes of the conventional cell."], "caution": "The crystal's structure or ground state is in some doubt; see the notes after the results.", "values": {"conductivity_W_per_m_K": null}, "structure": {"cell": {"a": 4.346, "c": 33.447}, "sites": [["Na", "3a", 0, 0, 0], ["Cd", "6c", 0, 0, 0.2005], ["Cd", "6c", 0, 0, 0.4018], ["P", "3b", 0, 0, 0.5], ["P", "6c", 0, 0, 0.278]], "relaxed_in": "r²SCAN", "starting_structure": "a calculated one from the Open Quantum Materials Database"}, "ground_state": {"method": "r²SCAN", "program": "our DFT code", "energy_above_hull_meV_per_atom": 0, "magnetic_order": "none"}, "notes_on_the_results": {"notes": ["No conductivity was calculated, since the Boltzmann equation needs every phonon to be real.", "There are imaginary modes at 2 of the 4 wavevectors that were calculated. The lowest calculated mode is 24i cm⁻¹ at q = (0, 1/2, 1). It has 93% of its kinetic energy on Cd. Cd moves furthest. So the crystal would probably distort at 0 K, unless zero-point motion prevents it. Heat can make such a structure stable, which harmonic phonons can't show.", "The remaining notes are on the crystal's structure and ground state.", "In r²SCAN, a gap as narrow as this crystal's is often half the real one, or less."]}, "run_times": {"this_property": ["Our DFT code, r²SCAN single point (8 atoms, 392 k-points): 13 s on 4 vCPUs (AMD EPYC).", "Our DFT code, r²SCAN single point, 33 runs: from 15 s (8 atoms, 392 k-points) to 66 s (16 atoms, 196 k-points) on 16 vCPUs, summing to 16 min.", "Our DFT code, r²SCAN DFPT permittivity and Born charges with their ground state (8 atoms, 338 k-points, further k-points of its own for the field's response): 77 s on 16 vCPUs (AMD EPYC).", "phonopy, phonon spectrum and thermal properties from given force constants (8 atoms): 3 s on 4 vCPUs (AMD EPYC).", "phonopy, phonon density of states from given force constants (8 atoms): 2 s on 4 vCPUs (AMD EPYC).", "Together these used 4.7 vCPU-hours."]}}